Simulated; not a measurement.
{"formula": "SiC", "space_group": "F-43m", "property": "surface energy and band edges", "of": {"face": "(1 0 0)", "terminations": ["Si, with C at 1.09 Å beneath it as cut", "C, with Si at 1.09 Å beneath it as cut"]}, "method": {"name": "r²SCAN on a slab, with HSE06 for the band edges that are marked so", "program": "dft", "known_error": "In our tests on ten faces, ionisation energies were on average 0.4 eV off in HSE06 and 0.8 in r²SCAN, and up to 1.1 and 1.7 too low (MgO), and seven faces' affinities 0.3 and 0.4 eV off on average, and up to 0.9 and 1.2; the surface energy is untested."}, "notes": ["The band edges given are the crystal's own.", "Broken Si–C bonds may be left dangling, and a face that rebonds can have a far lower energy and other band edges.", "The surface stress is rough: in our test on one face of a metal, it went from 0.8 to 1.9 N/m with the mesh and the thickness.", "The cut breaks 21.1 Si–C (1.89 Å) bonds per nm², for the two new faces together.", "The slab's two sides differ, so its energy and stress are their means, and any pair of numbers is in the order of the terminations.", "The slab is bare and stoichiometric. A learned potential (PET-OMat) chose its cut and starting positions, from which r²SCAN relaxed it, with its middle held. A reconstruction may have been missed.", "The remaining notes are on the crystal's structure and ground state.", "The gap in r²SCAN is typically 20 to 30% too narrow, by our tests."], "caution": "Some of these results are doubtful; see the notes after them.", "structure": {"cell": {"a": 4.356}, "sites": [["Si", "4a", 0, 0, 0], ["C", "4c", 0.25, 0.25, 0.25]], "relaxed_in": "r²SCAN", "starting_structure": "a measured one from the Crystallography Open Database", "slab": {"atoms": 40, "thickness_A": 21.8, "surface_cell": {"a": 3.08, "b": 6.16, "gamma": 90.0}}}, "values": {"mean_surface_energy_J_per_m2": 3.54, "ionisation_energy_eV": [6.61, 5.84], "electron_affinity_eV": [4.9, 4.13], "ionisation_energy_hse06_eV": [6.81, 6.36], "electron_affinity_hse06_eV": [4.58, 4.13], "work_function_eV": [5.57, 4.81], "mean_tensile_surface_stress_averaged_over_directions_N_per_m": 1.1, "outer_atoms_move_out_from_slab_middle_A": [{"Si": 0.0}, {"C": -0.25}]}, "measured": ["Measured on SiC (cubic, F-43m): electron affinity 4 eV (300 K, electron photoemission).", "Measured on SiC (3C, F-43m): electron affinity 4 eV.", "Measured on SiC (3C, F-43m): electron affinity 3.8 eV.", "Measured on SiC (cubic, F-43m): ionisation energy 7 eV (photoemission threshold).", "Measured on SiC (phase not stated): mean surface energy 2.8 J/m² (ceramic).", "Measured on SiC (hexagonal, P63mc): mean surface energy 3 J/m².", "Measured on SiC (3C, F-43m): work function 5.2 eV (300 K)."], "ground_state": {"method": "r²SCAN", "program": "dft", "energy_above_hull_meV_per_atom": 0, "magnetic_order": "none"}, "notes_on_the_results": {"notes": ["Relaxing forms new C–C bonds of 1.38 Å, and doubles the face's cell.", "The slab has next to no gap, because its faces have states of their own or charge passes between them. Moments or a larger reconstruction could open a gap and lower the energy.", "HSE06 was run on a mesh that is coarse for a slab with no gap, so its band edges are less sure.", "The remaining notes are on the crystal's structure and ground state.", "One structure of this formula that might lie lower, SiC (space group R3m, with 98 atoms in its primitive cell), went uncalculated, so the energy above the hull may be too low."]}, "run_times": {"this_property": ["The learned potential PET-OMat, first guess at the structure, which DFT may not use (2 atoms): 10 s on 4 vCPUs (Intel Xeon).", "The learned potential PET-OMat, screening and relaxations of candidate slabs, 4 runs (at most 128 atoms): from 28 s (1 face) to 92 s (7 faces) on 16 vCPUs, summing to 3.9 min.", "r²SCAN relaxation in a fixed cell (20 atoms, 24 k-points, cell with vacuum, 4 steps): 28 s on 4 vCPUs (AMD EPYC).", "r²SCAN relaxation in a fixed cell, 4 runs (cell with vacuum): from 61 s (28 atoms, 18 k-points, 7 steps) to 3.2 min (40 atoms, 72 k-points, 5 steps) on 16 vCPUs, summing to 6.7 min.", "r²SCAN single point, 13 runs: from 1 s (2 atoms, 490 k-points) to 1.9 min (40 atoms, 28 k-points, cell with vacuum) on 4 vCPUs, summing to 5.6 min.", "r²SCAN single point, 6 runs: from 14 s (4 atoms, 4,950 k-points) to 3.4 min (64 atoms, 99 k-points, cell with vacuum) on 16 vCPUs, summing to 7.2 min.", "r²SCAN single point with band energies, 2 runs (cell with vacuum): 41 s (28 atoms, 70 k-points, bands at 44 k-points) and 1.7 min (40 atoms, 162 k-points, bands at 28 k-points) on 16 vCPUs.", "r²SCAN single point with band energies, 2 runs (2 atoms, bands at 1 k-point): 1 s (432 k-points) and 1 s (7×7×7 k-mesh) on 4 vCPUs (AMD EPYC).", "HSE06 single point with band energies (2 atoms, 432 k-points, bands at 1 k-point): 9 s on 16 vCPUs (Intel Xeon).", "HSE06 single point, 2 runs (cell with vacuum): 72 s (20 atoms, 24 k-points) and 4.0 min (28 atoms, 28 k-points) on 16 vCPUs.", "Together these used 7.2 vCPU-hours.", "These runs were for 4 cuts of its faces together."]}}